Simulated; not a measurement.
{"formula": "BaGeRuO6", "space_group": "P312", "property": "dielectric response", "method": {"name": "r²SCAN finite displacements for the vibrations and the Born charges, by forces and Berry phases, and HSE06 perturbation theory for the electronic permittivity, at 0 K, in its magnetic order and averaged over that order's domains", "program": "dft", "known_error": "In our tests of this method on magnetic insulators in which HSE06 gave a value, most of them with a U, the electronic permittivity was typically 5% from the measured one (12 crystals, whose mean errors reached 10%), and the static one typically 7% (15, many measured at room temperature, whose mean errors reached 21%), but no tested crystal had a moment on a 4d or 5d metal."}, "notes": ["Perturbation theory here doesn't take r²SCAN with spin, so the electronic permittivity is HSE06's, on the same structure.", "The indices and the reflectance, at normal incidence, hold well below the gap and above the vibrations, and the polarisability is by Clausius and Mossotti's relation. A single permittivity is a mean over directions, and the single index and the reflectance follow from the mean electronic permittivity. The principal indices are listed lowest first, and the birefringence is their spread.", "Tensors have x along a and y in the plane of a and b, and a Born tensor is that of the atom at its site's listed position, with a row for each direction of the field.", "The listed frequencies are harmonic, at Γ and transverse, with each degenerate set given once. Stability away from Γ wasn't calculated.", "The remaining notes are on the crystal's structure and ground state.", "r²SCAN can choose the wrong magnetic order, or give one to a crystal that really has none."], "caution": "Some of these results are doubtful; see the notes after them.", "structure": {"cell": {"a": 5.11, "c": 5.733}, "sites": [["Ba", "1a", 0, 0, 0], ["Ge", "1d", "1/3", "2/3", 0.5], ["Ru", "1f", "2/3", "1/3", 0.5], ["O", "6l", 0.0019, 0.3973, 0.311]], "relaxed_in": "r²SCAN", "starting_structure": "a calculated one from the Alexandria database"}, "values": {"static_permittivity": 14.9, "electronic_permittivity": 4.58, "ionic_permittivity": 10.4, "refractive_index": 2.14, "principal_refractive_indices": [1.885, 2.257, 2.257], "birefringence": 0.371, "reflectance_below_the_gap": 0.132, "electronic_polarisability_Å3_per_formula_unit": 16.8, "static_permittivity_tensor": [[17.4, 0, 0], [0, 17.4, 0], [0, 0, 9.91]], "electronic_permittivity_tensor": [[5.09, 0, 0], [0, 5.09, 0], [0, 0, 3.55]], "born_charges_e": [{"site": "Ba", "mean": 3.03, "tensor": [[2.57, 0, 0], [0, 2.57, 0], [0, 0, 3.94]]}, {"site": "Ge", "mean": 4.13, "tensor": [[5.7, 0, 0], [0, 5.7, 0], [0, 0, 1.0]]}, {"site": "Ru", "mean": 5.18, "tensor": [[5.96, 0, 0], [0, 5.96, 0], [0, 0, 3.6]]}, {"site": "O", "mean": -2.06, "tensor": [[-3.15, -0.55, 0.8], [-0.31, -1.59, -0.09], [0.67, -0.23, -1.42]]}], "infrared_active_frequencies_cm-1": [90, 110, 155, 198, 241, 295, 311, 450, 477, 532, 545, 649, 662], "permittivity_that_each_adds": [2.69, 1.64, 0.04, 0.26, 0.09, 2.72, 0.27, 0.23, 1.56, 0.11, 0.45, 0.22, 0.06], "other_optical_frequencies_cm-1": [266, 654, 720], "highest_polar_longitudinal_frequency_cm-1": 718}, "ground_state": {"method": "r²SCAN", "program": "dft", "energy_above_hull_meV_per_atom": 55, "magnetic_order": "antiferromagnetic"}, "notes_on_the_results": {"notes": ["Of the 10.4 that the ions add to the mean permittivity, 2.72 comes from the vibration at 295 cm⁻¹ (kinetic energy 80% O and 11% Ge), 2.69 from that at 90 cm⁻¹ (66% Ba, 14% O and 12% Ru) and 1.64 from that at 110 cm⁻¹ (58% Ba, 28% O and 10% Ge). The polar vibrations' mean frequency, weighted by what each adds and taken over inverse squares, is 141 cm⁻¹.", "The lowest optical vibration's kinetic energy is 66% Ba, 14% O and 12% Ru, and the highest one's 100% O.", "In this method a strain lowers the structure's energy, so it is mechanically unstable, and these values are for it undistorted.", "Where the gap without exact exchange is narrow or closed, as it is here, HSE06's electronic permittivity can be far off.", "For comparison, the crystal was relaxed again and calculated wholly in PBEsol, with a U of 3.5 eV on Ru. Its volume there is 1.1% smaller. Its gap on the k-mesh is then 0.53 eV. That gives a mean electronic permittivity of 6.50 and a static one of 18.0, with the lowest vibration at 89 cm⁻¹. That relaxation, and any run in PBEsol with phonons or Berry phases, count in this record's times, but not in its values.", "The remaining notes are on the crystal's structure and ground state.", "In its magnetic order, a distortion strains the crystal by up to 2.9% and shifts atoms by up to 0.07 Å, which is averaged out in the structure that is given.", "Without a U, the gap in r²SCAN of a compound with moments on an open d shell can be several times too narrow.", "The ground state leaves out spin–orbit coupling, which is strong on Ru, and can change or remove the moments, and with them the order and any gap."]}, "run_times": {"this_property": ["r²SCAN finite-difference Γ-point phonons with their ground state (18 atoms, 150 k-points, spin-polarised): 10 min on 16 vCPUs (Intel Xeon).", "r²SCAN single point with Berry-phase polarisation, 28 runs (18 atoms, 245 k-points, spin-polarised): 13 to 95 s each on 16 vCPUs, summing to 25 min.", "HSE06 single point (18 atoms, 36 k-points, spin-polarised): 52 s on 16 vCPUs (Intel Xeon).", "HSE06 DFPT permittivity and Born charges with their ground state (18 atoms, 36 k-points, further k-points of its own for the field's response, spin-polarised): 9.2 min on 32 vCPUs (Intel Xeon).", "PBEsol+U single point, 4 runs (18 atoms, spin-polarised): from 12 s (24 k-points, light settings) to 29 s (36 k-points) on 4 vCPUs (Intel Xeon), summing to 70 s.", "PBEsol+U single point, 2 runs (18 atoms, spin-polarised): 28 s (192 k-points) and 28 s (150 k-points) on 16 vCPUs (Intel Xeon).", "PBEsol+U search for the lowest filling of the orbitals, 2 runs (18 atoms, 12 k-points, spin-polarised, light settings): 14 to 24 s each on 4 vCPUs (Intel Xeon).", "PBEsol+U relaxation (18 atoms, 72 k-points, spin-polarised, 8 steps): 32 s on 16 vCPUs (Intel Xeon).", "PBEsol+U single point with band energies, 2 runs (18 atoms, 150 k-points, spin-polarised): 20 s (bands at 5 k-points) and 62 s (bands at 174 k-points) on 16 vCPUs (Intel Xeon).", "PBEsol+U DFPT Γ-point phonons, permittivity and Born charges with their ground state (18 atoms, 150 k-points, further k-points of its own for the field's response, spin-polarised): 6.9 min on 16 vCPUs (Intel Xeon).", "Together these used 17 vCPU-hours."]}}